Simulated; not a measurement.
{"conductor": "NiAl (CsCl type)", "boundary": "Σ9 (221)[1-10] symmetric tilt boundary", "disorientation_deg": 38.9, "guest": "Mg in place of Ni", "series": ["The resistance that guests add to the Σ9 (221)[1-10] symmetric tilt boundary of NiAl (CsCl type)", "The resistance that Mg adds to conductors' grain boundaries"], "method": "Landauer transmission at zero bias between two semi-infinite perfect crystals, from plane-wave PAW DFT in our DFT code, in r²SCAN, PBEsol and LAK (the meta-GGA of Lebeda, Aschebrock and Kümmel), all on one structure. The junction's potential comes from a slab of 102 atoms, with about 15 Å or more of each crystal, k-points that span 38 Å or more, a Gaussian smearing of 0.1 eV and no search for lower electronic states. Each crystal's potential comes from a bulk run of its own. The plane waves fade out smoothly around 480 eV in r²SCAN, 360 eV in PBEsol and 570 eV in LAK. The conductance per area, G, is averaged over the electrons' energies at 300 K, with the atoms at rest, and is summed over 682 inequivalent k-points in r²SCAN, which the program refined. With G₁ and G₂ the perfect crystals' ballistic conductances, the specific resistance is 1/G − (1/G₁ + 1/G₂)/2, a formula that takes the arriving electrons' directions to be randomised. 1 fΩ m² is 10⁻¹⁵ Ω m². Those sizes and methods are of the cell with 4.06 guests per nm². The clean boundary has the same cutoffs, in its own repeat.", "structure_found_by": "The clean boundary is flat, ordered and at 0 K. 5,180 trials on interatomic potentials, ranked by the learned potential PET-MAD, proposed its forms, at the crystal's own composition. r²SCAN relaxed the best in a periodic bicrystal, whose boundaries are about 14 Å apart, and this is the lowest that ended soundly, or the simplest that ties with it. It was then set between two perfect crystals at r²SCAN's lattice, which were held at the offset of that bicrystal's grains, and r²SCAN relaxed the 20 Å between them again, in a slab with about 7 Å or more of each. At 1.35 guests per nm², a learned potential proposed the guest's sites, r²SCAN relaxed 6 of them, and the lowest sound one was taken. Each denser cell starts from that site in a smaller repeat, with no new search, so it needn't be the lowest form at its coverage, and whether it would form wasn't calculated. Every cell was relaxed as a bicrystal with guests at one of its two boundaries, whose grains could part and slide, and then between perfect crystals as the clean one was. The guests are an ordered array, and not a random one. The dilute guest had no moment over 0.1 μB, so no cell has spin.", "tests": "On 15 ordered grain boundaries in 11 conductors, 25 Å of each crystal in the slab changed the resistance by at most 0.5%. Relaxing a region about 10 Å thicker around each of those boundaries changed its resistance by at most 2%. As a second code, SIESTA with TBtrans repeated 200 of our smaller ordered boundaries in PBEsol, on the same structures and by the same formula. Of those, 95 had a guest, and 183 were drawn at random. It gave no result on 2 more. Our DFT code's whole resistance differed from SIESTA's by a median 1.3%, and by at most 20%. In seven null tests, in which the guest was the host's own atom in a shaken supercell, the resistance came within 1.5% of the clean boundary's, and our margin for a real change is twice that. Without the refined run, what the guests add in the main method moved by a median 0.2% of the clean boundary's resistance, and by at most 3%, in 51 cells of 19 cases. A null test at copper's coherent twin was then 3.6% off, so without that run the margin is 7% at a boundary that reflects under a tenth.", "lab_check": "We found no usable measurement of what a known amount of an impurity adds to a boundary's resistance. On elemental metals' clean boundaries this method missed its lab check, as in earlier studies, since real polycrystals resisted up to several times as much.", "doubts": ["Some of these results are doubtful; see the notes after them."], "the_dilute_site": {"about": "In r²SCAN, PBEsol and RPBE, on r²SCAN's structures, scaled to each method's lattice, at a fixed length and at 0 K. A negative energy favours the boundary over the guest's lowest such site in the bulk. In 20 tests, twice the area moved such an energy by about 0.04 eV on average (3 to 6% of the mean size), and by 0.2 eV at most. The lab check above isn't of these energies.", "sort": "in place of Ni", "distance_from_the_boundary's_plane_A": 1.49, "segregation_energy_eV": {"r²SCAN": -0.63, "PBEsol": -0.62, "RPBE": -0.58}}, "by_coverage": [{"guests_per_nm2": 1.35, "guests'_spacing_along_their_rows_and_between_those_A": [8.6, 8.6], "doubts": ["Some of these results are doubtful; see the notes after them."], "results": {"r²SCAN": {"specific_resistance_fOhm_m2": 1.07, "conductance_per_fOhm_m2": 0.4974, "perfect_crystal's_ballistic_conductance_per_fOhm_m2": 1.06, "percent_of_channels_reflected": 53.0, "program's_estimate_of_the_k_sum's_error_in_the_conductance_percent": 0.7}, "PBEsol": {"specific_resistance_fOhm_m2": 1.02, "conductance_per_fOhm_m2": 0.5108, "perfect_crystal's_ballistic_conductance_per_fOhm_m2": 1.06, "percent_of_channels_reflected": 52.0, "program's_estimate_of_the_k_sum's_error_in_the_conductance_percent": 0.7}, "LAK": {"specific_resistance_fOhm_m2": 1.12, "conductance_per_fOhm_m2": 0.4841, "perfect_crystal's_ballistic_conductance_per_fOhm_m2": 1.06, "percent_of_channels_reflected": 54.3, "program's_estimate_of_the_k_sum's_error_in_the_conductance_percent": 0.9}}, "clean_boundary's_specific_resistance_fOhm_m2": {"r²SCAN": 1.11, "PBEsol": 1.06, "LAK": 1.18}, "added_resistance_fOhm_m2": {"r²SCAN": -0.05, "PBEsol": -0.04, "LAK": -0.06}, "added_as_percent_of_the_clean": {"r²SCAN": -4, "PBEsol": -4, "LAK": -5}, "agreement": "All 3 methods with a value have it lower the resistance, by 4% to 5%.", "in_r²SCAN": {"guest's_neighbours_within_1.25_times_its_shortest_bonds_A": {"Ni": [2.4, 2.46, 2.57, 2.57, 2.79], "Al": [2.58, 2.58, 2.6, 2.72, 2.72, 2.81, 2.83]}, "widening_over_the_clean_boundary_A": 0.08, "grains'_slide_from_the_start_A": 0.0, "largest_change_in_a_distance_under_3.5_A_from_the_start_A": 0.02, "guest's_Bader_charge_e": 1.55}, "notes_on_the_results": {"doubts": ["In r²SCAN and PBEsol and LAK this cell or the clean one lacks the second, refined self-consistent run, so their difference is less sure."]}}, {"guests_per_nm2": 4.06, "guests'_spacing_along_their_rows_and_between_those_A": [4.0, 6.1], "doubts": ["Some of these results are doubtful; see the notes after them."], "results": {"r²SCAN": {"specific_resistance_fOhm_m2": 1.08, "conductance_per_fOhm_m2": 0.4935, "perfect_crystal's_ballistic_conductance_per_fOhm_m2": 1.06, "percent_of_channels_reflected": 53.4, "program's_estimate_of_the_k_sum's_error_in_the_conductance_percent": 0.8}, "PBEsol": {"specific_resistance_fOhm_m2": 1.03, "conductance_per_fOhm_m2": 0.5068, "perfect_crystal's_ballistic_conductance_per_fOhm_m2": 1.06, "percent_of_channels_reflected": 52.4, "program's_estimate_of_the_k_sum's_error_in_the_conductance_percent": 0.7}, "LAK": {"specific_resistance_fOhm_m2": 1.12, "conductance_per_fOhm_m2": 0.4837, "perfect_crystal's_ballistic_conductance_per_fOhm_m2": 1.06, "percent_of_channels_reflected": 54.3, "program's_estimate_of_the_k_sum's_error_in_the_conductance_percent": 0.7}}, "clean_boundary's_specific_resistance_fOhm_m2": {"r²SCAN": 1.11, "PBEsol": 1.06, "LAK": 1.18}, "added_resistance_fOhm_m2": {"r²SCAN": -0.03, "PBEsol": -0.03, "LAK": -0.06}, "added_as_percent_of_the_clean": {"r²SCAN": -3, "PBEsol": -3, "LAK": -5}, "agreement": "The change is within our margin of 3% in some of the methods.", "in_r²SCAN": {"guest's_neighbours_within_1.25_times_its_shortest_bonds_A": {"Ni": [2.42, 2.5, 2.61, 2.61], "Al": [2.63, 2.63, 2.71, 2.77, 2.77, 2.79, 2.87]}, "widening_over_the_clean_boundary_A": 0.36, "grains'_slide_from_the_start_A": 0.22, "largest_change_in_a_distance_under_3.5_A_from_the_start_A": 0.33, "guest's_Bader_charge_e": "left out, as the program doubted its basins"}, "notes_on_the_results": {"doubts": ["In r²SCAN and PBEsol and LAK this cell or the clean one lacks the second, refined self-consistent run, so their difference is less sure."]}}], "the_boundary": {"about": "In r²SCAN, for the clean boundary in the periodic bicrystal. A bond joins unlike atoms within 3.1 Å. An atom is disturbed if its neighbours lie, as a root mean square, over a tenth of the shortest bond from their places in either grain.", "lattice_constants_A": [2.864, 2.864, 2.864], "energy_J_m2": 1.198, "excess_volume_A3_per_A2": 0.5, "repeat's_area_A2": 24.6, "the_boundary's_plane_is": "no mirror or glide plane", "disturbed_atoms_per_nm2": 61.0, "net_bonds_missing_per_nm2": 24.4, "shortest_distances_A": {"bicrystal": {"Al–Al": 2.65, "Al–Ni": 2.34, "Ni–Ni": 2.4}, "bulk": {"Al–Al": 2.86, "Al–Ni": 2.48, "Ni–Ni": 2.86}}}, "structure_at_4.06_guests_per_nm2": {"guest's_place_among_the_atoms_between_counted_from_0": 16, "repeat_in_the_plane_A": [[4.05, 0.0, 0.0], [2.025, 6.075, 0.0]], "lower_crystal": {"fills_the_heights_below_A": 4.26, "vectors_A": [[4.05, 0.0, 0.0], [-2.025, 6.075, 0.0], [0.0, -2.7, 0.9546]], "atoms_A": [["Ni", 2.024, 4.865, 4.499], ["Al", 2.024, 4.19, 6.885]]}, "atoms_between_A": [["Ni", 2.024, 4.867, 4.506], ["Al", 4.049, 3.522, 4.984], ["Ni", 2.024, 2.172, 5.432], ["Al", 4.049, 0.824, 5.923], ["Ni", 4.049, 5.547, 6.424], ["Al", 2.024, 4.19, 6.892], ["Ni", 4.049, 2.848, 7.381], ["Al", 2.024, 1.514, 7.803], ["Ni", 4.049, 0.157, 8.294], ["Al", 4.049, 4.833, 8.79], ["Ni", 2.024, 3.483, 9.309], ["Al", 4.049, 2.134, 9.857], ["Ni", 2.024, 0.782, 10.053], ["Al", 2.024, 5.56, 10.692], ["Ni", 4.049, 4.179, 11.162], ["Al", 2.024, 2.972, 11.725], ["Mg", 2.024, 0.27, 12.415], ["Ni", 4.049, 1.91, 12.591], ["Al", 4.049, 3.912, 13.934], ["Al", 2.024, 6.038, 14.059], ["Al", 2.024, 2.045, 14.465], ["Ni", 4.049, 5.86, 15.465], ["Ni", 2.024, 4.192, 15.48], ["Al", 4.049, 0.679, 16.514], ["Ni", 2.024, 2.076, 16.924], ["Al", 4.049, 3.556, 16.951], ["Ni", 2.024, 4.691, 17.876], ["Al", 2.024, 0.022, 18.224], ["Ni", 4.049, 1.478, 18.732], ["Al", 2.024, 2.757, 19.235], ["Ni", 4.049, 4.113, 19.66], ["Al", 2.024, 5.488, 20.153], ["Ni", 2.024, 0.753, 20.629], ["Al", 4.049, 2.1, 21.121], ["Ni", 2.024, 3.466, 21.596], ["Al", 4.049, 4.805, 22.055], ["Ni", 4.049, 0.069, 22.549], ["Al", 2.024, 1.427, 23.017], ["Ni", 4.049, 2.779, 23.49], ["Al", 2.024, 4.125, 23.979]], "upper_crystal": {"fills_the_heights_above_A": 24.21, "vectors_A": [[-4.05, 0.0, 0.0], [2.025, -6.075, 0.0], [0.0, 2.7, 0.9546]], "atoms_A": [["Ni", 4.049, 1.427, 18.722], ["Al", 4.049, 2.102, 21.108]]}}, "notes_on_the_results": {"doubts": ["Few or none of the search's random starts led straight to this form, so a lower one may well exist."]}, "run_times": ["r²SCAN relaxation between two leads, in our DFT code (70 atoms): 10 s on one H200.", "r²SCAN relaxation of a bicrystal and its third vector, in our DFT code (168 atoms): 14 s on one H100.", "r²SCAN relaxation of a bicrystal and its third vector, in our DFT code (168 atoms): 56 s on 32 vCPUs (AMD EPYC 9755).", "r²SCAN relaxation between two leads, in our DFT code, 2 runs (70 to 210 atoms): 53 to 275 s each on 32 vCPUs (AMD EPYC).", "r²SCAN transmission in our DFT code (306 atoms): 334 s on one H100.", "PBEsol transmission in our DFT code (306 atoms): 336 s on one H100.", "LAK transmission in our DFT code (306 atoms): 346 s on one H100.", "r²SCAN transmission in our DFT code, 2 runs (102 atoms): 524 to 744 s each on 32 vCPUs (AMD EPYC, AMD EPYC 9755).", "PBEsol transmission in our DFT code, 2 runs (102 atoms): 541 to 582 s each on 32 vCPUs (AMD EPYC, Intel Xeon).", "LAK transmission in our DFT code, 2 runs (102 atoms): 599 to 718 s each on 32 vCPUs (AMD EPYC, Intel Xeon).", "r²SCAN relaxation of a bicrystal and its third vector, in our DFT code, 2 runs (56 atoms): 34 to 97 s each on 16 vCPUs (AMD EPYC, Intel Xeon 6975P-C)."]}